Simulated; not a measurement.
{"series": "Permittivity and gap: perovskite ATiO₃ with 6 Sr for A and 6 Zr for Ti in 8 formula units, with its cations in a quasi-random order, stress-free", "what_changes": "A", "about": "These values are gathered from the members' own records, and the series may have further members that aren't given here. A pair of members is compared in the methods that have both. The methods disagree on it if two put it in opposite orders, each by more than any stated margin, and it's otherwise too close to tell if one is within that margin. Signs are counted likewise. A percentage is null where the mean size is within the margin. Agreement between methods doesn't show that they're right.", "quantities": [{"quantity": "1000 over the mean static permittivity", "methods_and_checks": [{"for": ["Ba"], "about": "DFT in VASP at 0 K, in small ordered cells, from structures that the learned potential PET-MAD proposed. Each functional has its own relaxations. A ferroelectric cell's permittivity is that of one frozen domain. So a dopant or strain that makes it more polar can lower it here, and yet raise it at room temperature, by bringing the Curie point nearer. No such permittivity has a check against measurements. Of the checks against measurements that bear on such cells, r²SCAN+rVV10 passed 2 and missed 1, as the members' records say. It missed the check of changes with doping and alloying. A doped cell is one arrangement in one shape of cell, either of which can decide the sign of a change."}, {"for": ["Ca"], "about": "DFT in VASP at 0 K, in small ordered cells, from structures that the learned potential PET-MAD proposed. Each functional has its own relaxations. A ferroelectric cell's permittivity is that of one frozen domain. So a dopant or strain that makes it more polar can lower it here, and yet raise it at room temperature, by bringing the Curie point nearer. No such permittivity has a check against measurements. Of the checks against measurements that bear on such cells, r²SCAN+rVV10 passed 2 and missed 1, as the members' records say. It missed the check of changes with doping and alloying. A doped cell is one arrangement in one shape of cell, either of which can decide the sign of a change. Undoped CaTiO₃'s permittivity in r²SCAN+rVV10 is about 290 to 590 along its axes, against a measured 170 at room temperature (quoted by Železný and others)."}], "members": [{"member": "Ba", "note": "As the cell repeats, its remaining Ba and Ti atoms form endless rows of sites under 4 Å apart. Its own record lists a doubt."}, {"member": "Ca", "note": "As the cell repeats, its remaining Ca and Ti atoms form endless rows of sites under 4 Å apart. Its own record lists a doubt."}]}, {"quantity": "the permittivity between fields of ±1 MV/cm along the most polarisable axis", "methods_and_checks": ["DFT in VASP at 0 K, in small ordered cells, from structures that the learned potential PET-MAD proposed. Each functional has its own relaxations. For such cells it has no check against measurements. A doped cell is one arrangement in one shape of cell, either of which can decide the sign of a change."], "members": [{"member": "Ba", "note": "As the cell repeats, its remaining Ba and Ti atoms form endless rows of sites under 4 Å apart. Its own record lists a doubt."}, {"member": "Ca", "note": "As the cell repeats, its remaining Ca and Ti atoms form endless rows of sites under 4 Å apart. Its own record lists a doubt."}]}, {"quantity": "the gap, in eV", "methods_and_checks": ["DFT in VASP at 0 K, in small ordered cells, from structures that the learned potential PET-MAD proposed. Each functional has its own relaxations, but for the hybrids and any G₀W₀, which are on the r²SCAN+rVV10 structures. Of the checks against measurements that bear on such cells, HSE06 passed 1 and missed none, as the members' records say. A doped cell is one arrangement in one shape of cell, either of which can decide the sign of a change."], "members": [{"member": "Ba", "note": "As the cell repeats, its remaining Ba and Ti atoms form endless rows of sites under 4 Å apart. Its own record lists a doubt.", "r²SCAN+rVV10": 3.36, "PBEsol": 2.95, "LDA": 2.93, "HSE06": 4.49, "dielectric-dependent hybrid": 4.79}, {"member": "Ca", "note": "As the cell repeats, its remaining Ca and Ti atoms form endless rows of sites under 4 Å apart. Its own record lists a doubt.", "r²SCAN+rVV10": 3.53, "PBEsol": 3.11, "LDA": 3.08, "HSE06": 4.69, "dielectric-dependent hybrid": 5.01}], "agreement": {"margin": 0.02, "all methods": {"on_each_member's_sign": {"agree": 2, "disagree": 0}, "on_each_pair's_order": {"agree": 1, "disagree": 0}}, "PBEsol against r²SCAN+rVV10": {"on_each_member's_sign": {"agree": 2, "disagree": 0}, "on_each_pair's_order": {"agree": 1, "disagree": 0}, "mean_difference": -0.415, "mean_absolute_difference_as_percent_of_the_mean_size": 12.0, "mean_absolute_difference_in_changes_between_members_as_percent_of_their_mean_size": 5.9}, "LDA against r²SCAN+rVV10": {"on_each_member's_sign": {"agree": 2, "disagree": 0}, "on_each_pair's_order": {"agree": 1, "disagree": 0}, "mean_difference": -0.44, "mean_absolute_difference_as_percent_of_the_mean_size": 12.8, "mean_absolute_difference_in_changes_between_members_as_percent_of_their_mean_size": 11.8}, "HSE06 against r²SCAN+rVV10": {"on_each_member's_sign": {"agree": 2, "disagree": 0}, "on_each_pair's_order": {"agree": 1, "disagree": 0}, "mean_difference": 1.15, "mean_absolute_difference_as_percent_of_the_mean_size": 33.2, "mean_absolute_difference_in_changes_between_members_as_percent_of_their_mean_size": 17.6}, "dielectric-dependent hybrid against r²SCAN+rVV10": {"on_each_member's_sign": {"agree": 2, "disagree": 0}, "on_each_pair's_order": {"agree": 1, "disagree": 0}, "mean_difference": 1.46, "mean_absolute_difference_as_percent_of_the_mean_size": 42.2, "mean_absolute_difference_in_changes_between_members_as_percent_of_their_mean_size": 29.4}}}]}